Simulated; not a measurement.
{"formula": "Cu2SiS3", "space_group": "Cmc2_1", "property": "band gap under pressure", "method": {"name": "r²SCAN, from cells of slightly less and more volume with the shape and atoms relaxed, at 0 K", "program": "dft", "known_error": "In our tests of r²SCAN on nine mostly stiff crystals without moments, the gap's dE/d ln V was on average 1.0 eV from the measured one and its dE/dP 7 meV per GPa, though a soft crystal's error per GPa can be many times that."}, "notes": ["The remaining notes are on the crystal's structure and ground state.", "r²SCAN puts Cu's and Ag's filled d levels too high, so such a compound's gap is typically 0.6 to 1.1 eV too narrow, and can close."], "caution": "Some of these results are doubtful; see the notes after them.", "structure": {"cell": {"a": 10.91, "b": 6.352, "c": 6.043}, "sites": [["Cu", "8b", 0.1614, 0.1637, 0], ["Si", "4a", 0, 0.3309, 0.4711], ["S", "4a", 0, 0.3449, 0.8428], ["S", "8b", 0.1616, 0.1771, 0.3749]], "relaxed_in": "r²SCAN", "starting_structure": "a calculated one from the Materials Project"}, "values": {"gap_slope_with_pressure_meV_per_GPa": 7.7, "gap_slope_with_log_volume_eV": -0.68, "least_direct_gap_slope_with_log_volume_eV": -1.41, "hydrostatic_bulk_modulus_GPa": 88.2}, "ground_state": {"method": "r²SCAN", "program": "dft", "energy_above_hull_meV_per_atom": 8, "band_gap_eV": 1.54, "magnetic_order": "none"}, "notes_on_the_results": {"notes": ["With 2% less and more volume (steps of 0.02 in ln V), and the shape and atoms relaxed, the pressure changes by +1.85 and −1.68 GPa, which is a bulk modulus of 88.2 GPa. Each 1% of volume changes a by 0.36%, b by 0.35% and c by 0.29%.", "The r²SCAN gap changes by +14 meV when squeezed and by −14 meV when stretched, so dE/d ln V is −0.68 eV and dE/dP is 7.7 meV per GPa.", "The least direct gap changes by +28 meV when squeezed and by −28 meV when stretched, so its dE/d ln V is −1.41 eV and its dE/dP is 16.0 meV per GPa.", "A slope of under 1 eV in the volume is within the method's error, so even its sign is unsure."]}, "run_times": {"this_property": ["r²SCAN relaxation in a fixed cell, 6 runs (12 atoms, 180 k-points): from 15 s (3 steps) to 42 s (6 steps) on 16 vCPUs (AMD EPYC), summing to 2.8 min.", "r²SCAN single point with band energies, 3 runs (12 atoms, 48 k-points, bands at 44 k-points): 25 to 34 s each on 4 vCPUs (Intel Xeon), summing to 87 s.", "Together these used 50 vCPU-minutes."]}}